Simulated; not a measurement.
{"formula": "Mg(ClO3)2·2H2O", "space_group": "P2_1/c", "property": "band gap under pressure", "method": {"name": "r²SCAN+rVV10, from cells of slightly less and more volume with the shape and atoms relaxed, at 0 K", "program": "dft", "known_error": "In our tests of r²SCAN on nine mostly stiff crystals without moments, the gap's dE/d ln V was on average 1.0 eV from the measured one and its dE/dP 7 meV per GPa, though a soft crystal's error per GPa can be many times that."}, "notes": ["Its molecules, chains or layers are only weakly bound to one another, so the modulus, and any slope per GPa, is rough.", "The remaining notes are on the crystal's structure and ground state.", "The gap in r²SCAN+rVV10 is typically 20 to 30% too narrow, by our tests."], "values": {"gap_slope_with_pressure_meV_per_GPa": -78.7, "gap_slope_with_log_volume_eV": 1.89, "least_direct_gap_slope_with_log_volume_eV": 1.7, "hydrostatic_bulk_modulus_GPa": 24.1}, "structure": {"cell": {"a": 6.223, "b": 5.328, "c": 9.78, "beta": 97.26}, "sites": [["Mg", "2a", 0, 0, 0], ["H", "4e", 0.2686, 0.1455, 0.4174], ["H", "4e", 0.3868, 0.2381, 0.0507], ["Cl", "4e", 0.2444, 0.6683, 0.2579], ["O", "4e", 0.0351, 0.6971, 0.3188], ["O", "4e", 0.1978, 0.7602, 0.6099], ["O", "4e", 0.269, 0.2078, 0.9767], ["O", "4e", 0.3939, 0.6384, 0.827]], "relaxed_in": "r²SCAN+rVV10", "starting_structure": "a calculated one from the Materials Project"}, "ground_state": {"method": "r²SCAN+rVV10", "program": "dft", "energy_above_hull_meV_per_atom": 56, "band_gap_eV": 5.94, "magnetic_order": "none"}, "notes_on_the_results": {"notes": ["With 2% less and more volume (steps of 0.02 in ln V), and the shape and atoms relaxed, the pressure changes by +0.51 and −0.45 GPa, which is a bulk modulus of 24.1 GPa. Each 1% of volume changes a by 0.52%, b by 0.33% and c by 0.18%, and the angles too.", "The r²SCAN+rVV10 gap changes by −37 meV when squeezed and by +38 meV when stretched, so dE/d ln V is 1.89 eV and dE/dP is −78.7 meV per GPa.", "The least direct gap changes by −34 meV when squeezed and by +34 meV when stretched, so its dE/d ln V is 1.70 eV and its dE/dP is −70.4 meV per GPa."]}, "run_times": {"this_property": ["r²SCAN+rVV10 relaxation in a fixed cell, 7 runs (30 atoms, 120 k-points): from 7 s (1 step) to 44 s (9 steps) on 16 vCPUs, summing to 3.2 min.", "r²SCAN+rVV10 single point with band energies, 3 runs (30 atoms, 36 k-points): from 6 s (bands at 47 k-points) to 10 s (bands at 58 k-points) on 16 vCPUs, summing to 22 s.", "Together these used 57 vCPU-minutes."]}}